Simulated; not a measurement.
{"title": "Selective deposition: a molecule's loss from a full layer of Si(nPr)(OMe)₃ [trimethoxy(propyl)silane] on amorphous Ta₂O₅ with 4.7 OH per nm², by heat", "notation": "A star marks what is bound to the surface. Where an atom or a bond is called the face's, it may be the layer's.", "scope": "Only a few sorts of loss were searched, and “the by-product” is whatever leaves the layer. The molecule's going back as it came isn't among them. A step that takes a proton of the face's was tried only for a molecule with one nearby. No other isomer of what leaves was searched.", "series": [{"series": "Selective deposition: a molecule's loss from a layer of Si(nPr)(OMe)₃ [trimethoxy(propyl)silane] on each surface, by heat", "what_changes": "the surface"}, {"series": "Selective deposition: a molecule's loss from a layer of each inhibitor on amorphous Ta₂O₅ with 4.7 OH per nm², by heat", "what_changes": "the inhibitor"}], "method": {"slab": "The slab was cut from a glass that the learned potential PET-MAD-S 1.6 quenched from the melt, and that r²SCAN+rVV10 relaxed to zero stress. Its lower part is held, and carries three split water molecules. That potential placed the water, and annealed the slab, and r²SCAN+rVV10 then chose among several forms. It carries a layer of SiC₅H₁₃O₂ from Si(nPr)(OMe)₃, held by Si–O bonds, in place of some of the face's H (Si(nPr)(OMe)₃ + H* → SiC₅H₁₃O₂* + CH₄O), with 2 in the cell, or 1.6 per nm². Learned potentials proposed that packing, and it's full by our own criterion. For each sort of loss up to three molecules were tried, from the half that the potential finds better held (or the nearest pairs, for a disulfide), and the easiest is given. A weaker one may go sooner, and the last ones later. For this record DFT relaxed all but the 49 held atoms of the slab's 142 (Ta₂₄Si₂C₁₀H₃₆O₇₀), in a periodic cell of 11.13 by 11.42 Å at 92° (1.27 nm²) that is 32.5 Å high.", "dft": "Plane-wave PAW DFT, with a cutoff of 540 eV (around which the plane waves fade out), the Γ point alone, Gaussian smearing of 0.01 eV and a dipole correction. Each gas is one molecule in a box, at the same cutoff. Structures were converged on r²SCAN+rVV10's own forces, to 0.03 eV/Å unless a doubt says otherwise, by our optimiser, in which a learned potential only chooses the next point. Each energy is then a single point with a search for lower electronic states, magnetic ones included. The values in HSE06-D3(BJ), optB88-vdW, rev-vdW-DF2 and ωB97M-V are such single points on r²SCAN+rVV10's structures, and not those methods' own minima or saddles.", "search_for_reactions": "The sorts of reaction were chosen by rule, from the molecule's groups and the face's sites. Each was searched with the potential PET-MAD (PET-MAD-S 1.6, learned from r²SCAN without spin), with D3(BJ) added, from many conformers at a few sites of each kind, by climbing from half-made bonds and by driving them. DFT followed the likeliest paths of the likeliest sorts, going by their tops and by how firmly their products are held. A product is its own path's, and a lower one may lie at another site. A saddle has a negative curvature in DFT, and was followed down on both sides. No barrier was searched for between the layer and a path's own start. A lower path, or another reaction altogether, may exist.", "warnings": "The optimiser's points go through the program's interface for dynamics, which can warn of a trajectory's energy whenever the search jumps to an unrelated structure. A real change of electronic state at a given structure shows against its single point, and is then listed as a doubt.", "states": "All of these are r²SCAN+rVV10's, unless a key names another method. An atom's number is its place in the cell, and a bonded neighbour is any atom within about 1.3 times the sum of the covalent radii, which at a saddle can be a mere contact. Energies count from the surface before the step, with any arriving gas far away. An imaginary wavenumber is from DFT's curvature along a direction that the optimiser's model gave, so its size is a lower limit. A slab's gap and edges are those of the whole thin slab at its k-points, surface states and underside included, so they aren't the material's own. Where a molecule has no bound empty level, its LUMO is a state of its box. The dipole is the whole cell's, and is positive where its positive end is on top. Lists of vibrations hold the other atoms still, and so can give a smaller imaginary one. Positions are those of the molecule and the atoms that hold it, with the vacuum along +z."}, "known_errors": ["This method's transition states missed our check against measurements: r²SCAN+rVV10 put 18 of 19, mostly of small molecules on silicon and metals, lower against the gas than experiments do, and was off by 0.38 eV on average (76% of their mean size, or 3.7 decades in a rate at 250 °C), and rev-vdW-DF2 by 0.30 eV (59%). A second check judged r²SCAN+rVV10's mean errors by pass marks that we fixed beforehand. Its measurements are mostly of small molecules, and its desorptions mostly of weakly bound ones, near 200 K. The 55 free-energy barriers to desorption from metals were 22% off, mostly too high, which passes, but is no better than guessing one value for all (rev-vdW-DF2 was 30% off, mostly too low, and misses). Without Au and Ag r²SCAN+rVV10's error is 32%, which would miss. The 31 on bare oxides and graphite were 18% off, which passes (rev-vdW-DF2 was 29% off, and misses). The 20 prefactors of desorption were 1.5 decades off, mostly too high, which only just passes, but is no better than guessing one value for all. The 16 free-energy barriers to a first reaction on metals were 26% off, mostly too low, which misses (rev-vdW-DF2 was 26% off, mostly too low, and misses). The 14 free-energy barriers to a layer's decomposition on metals were 51% off, mostly too high, which misses, and is no better than guessing one value for all (rev-vdW-DF2 was 50% off, and misses). The worst was four times too high, in a perfect layer that left its fragments no free site, and 3 more layers gave no value. The 10 chances that a precursor reacts at a collision were 4.2 decades off, too high in 8, which misses, and is no better than guessing one value for all (rev-vdW-DF2 was 4.0 decades off, too high in 8, and misses). About half of those references are our estimates from the dose that saturates a face, whereas the calculation is for its best site. The 12 chances that H₂ or CH₄ reacts at a collision with a metal were 1.6 decades off, too high in 12, which passes (rev-vdW-DF2 was 1.0 decades off, too high in 10, and passes). The 43 full layers' densities were 27% off, which misses. On metals the outcome was right for 42 of 43 molecules that react on heating, and 18 of 27 that leave whole, which misses. Another 5 of its slowest cases hadn't ended. No rate was checked for a precursor of Mo, Ru or Hf, on a native oxide, or for any precursor on a layer.", "Outside the rates, energies are electronic ones, extrapolated to no smearing, with no zero-point, thermal or entropy terms and no spin–orbit coupling. They hold for this slab and coverage, and the slab's size wasn't varied for this case.", "The layer is one small, perfect patch, and its neighbours' rearranging adds noise to every energy. A molecule beside a gap, a step or an earlier loss may go much sooner. One that has made further bonds to the face or to its neighbours, which this layer leaves out, may go much later.", "These are calculated steps on ideal slabs, and no forecast of whether or where a film grows, even where the methods agree. A rule that we built on such steps called 22 of 50 published cases of selective deposition rightly (44%), where always saying “no selectivity” gets 25.", "The Ta₂O₅ slab isn't in its lowest form. The values here count from the slab as it was prepared, unless they say otherwise."], "doubts": ["This is one patch of 1.3 nm² of one glass, whose sites differ from each other and from other patches'.", "Some of these results are doubtful; see the notes after them."], "reactions": [{"sort": "leaving with a proton of the face's", "equation": "C₅H₁₃O₃Si* + H* → C₅H₁₄O₃Si", "reacting_bonds": {"where_the_path's_search_began": "with the proton of an OH bonded to one Ta, for the first molecule that was tried", "bonds_to_form": ["H98–O97"], "bonds_to_break": ["O82–H98"], "bonds_free_to_break_or_stay": ["O97–Ta76"]}, "outcome": "One saddle was found on the path.", "doubts": ["Some of these results are doubtful; see the notes after them."], "values": [{"quantity": "energy of the highest saddle, from the surface before it", "eV": {"r²SCAN+rVV10": 1.41, "HSE06-D3(BJ)": 1.58, "optB88-vdW": 1.41, "rev-vdW-DF2": 1.4, "ωB97M-V": 1.44}, "agreement": "The slab's 5 methods with dispersion agree on the sign, and span 0.18 eV, or 13% of r²SCAN+rVV10's value."}, {"quantity": "reaction energy with all the products on the surface, from the surface before it", "eV": {"r²SCAN+rVV10": 0.53, "HSE06-D3(BJ)": 0.56, "optB88-vdW": 0.55, "rev-vdW-DF2": 0.53, "ωB97M-V": 0.51}, "agreement": "The slab's 5 methods with dispersion agree on the sign, and span 0.05 eV, or 9% of r²SCAN+rVV10's value."}, {"quantity": "reaction energy with the by-product in the gas, from the surface before it", "eV": {"r²SCAN+rVV10": 2.38, "HSE06-D3(BJ)": 2.55, "optB88-vdW": 2.57, "rev-vdW-DF2": 2.11, "ωB97M-V": 2.52}, "agreement": "The slab's 5 methods with dispersion agree on the sign, and span 0.46 eV, or 19% of r²SCAN+rVV10's value."}, {"quantity": "desorption energy of the by-product, which includes the surface's relaxation afterwards, with no barrier searched for", "eV": {"r²SCAN+rVV10": 1.84, "HSE06-D3(BJ)": 1.99, "optB88-vdW": 2.02, "rev-vdW-DF2": 1.57, "ωB97M-V": 2.02}, "agreement": "The slab's 5 methods with dispersion agree on the sign, and span 0.45 eV, or 24% of r²SCAN+rVV10's value."}], "states": [{"state": "the path's start", "is": "a minimum", "energy_eV": 1.27, "lengths_Å": {"H98–O97": 2.37, "O82–H98": 0.97, "O97–Ta76": 2.11}, "other_bonds_since_the_reactants": "Ta62–O84, O75–Ta76 and Ta76–O113 formed"}, {"state": "the saddle", "is": "a saddle", "energy_eV": 1.41, "lengths_Å": {"H98–O97": 1.43, "O82–H98": 1.08, "O97–Ta76": 2.57}, "angles_deg": {"O82–H98–O97": 165, "Ta76–O97–H98": 157}, "imaginary_wavenumber_per_cm": 200, "bonded_neighbours_Å": {"Ta76": "8 O at 1.89 to 2.57", "O82": "H98 1.08, Ta72 1.85", "O97": "Si101 1.59, Ta76 2.57", "H98": "O82 1.08"}, "bader_charges_e": {"Ta76": 3.07, "O82": -1.18, "O97": -1.52, "H98": 0.64}, "gap_eV": {"r²SCAN+rVV10": 3.43, "HSE06-D3(BJ)": 4.52}, "dipole_e_Å": 0.38, "other_bonds_since_the_reactants": "Ta62–O84, O75–Ta76 and Ta76–O113 formed"}, {"state": "the path's end", "is": "a minimum", "energy_eV": 0.53, "lengths_Å": {"H98–O97": 0.99, "O82–H98": 1.63, "O97–Ta76": 3.87}, "bonded_neighbours_Å": {"Ta76": "O58 1.84, O80 1.90, O81 1.94, O55 2.05, O65 2.12, O113 2.31", "O82": "Ta72 1.76", "O97": "H98 0.99, Si101 1.61", "H98": "O97 0.99"}, "bader_charges_e": {"Ta76": 3.04, "O82": -1.09, "O97": -1.5, "H98": 0.66}, "gap_eV": {"r²SCAN+rVV10": 3.74, "HSE06-D3(BJ)": 4.81}, "dipole_e_Å": 0.28, "other_bonds_since_the_reactants": "Ta76–O113 formed"}, {"state": "the surface after the step", "is": "a minimum", "bonded_neighbours_Å": {"Ta76": "O58 1.81, O80 1.90, O81 1.98, O65 2.05, O55 2.06, O75 2.39", "O82": "Ta72 1.73"}, "bader_charges_e": {"Ta76": 3.0, "O82": -1.0}, "gap_eV": {"r²SCAN+rVV10": 3.79, "HSE06-D3(BJ)": 4.83}, "band_edges_from_the_vacuum_eV": {"r²SCAN+rVV10": {"highest_filled": -7.23, "lowest_empty": -3.44}, "HSE06-D3(BJ)": {"highest_filled": -7.98, "lowest_empty": -3.15}}, "dipole_e_Å": -0.02, "other_bonds_since_the_reactants": "O75–Ta76 formed"}, {"state": "the leaving gas", "is": "a molecule of SiC₅H₁₄O₃", "lengths_Å": {"H98–O97": 0.96}, "bonded_neighbours_Å": {"O97": "H98 0.96, Si101 1.64", "H98": "O97 0.96"}, "bader_charges_e": {"O97": -1.43, "H98": 0.6}, "homo_lumo_gap_eV": {"r²SCAN+rVV10": 6.64, "HSE06-D3(BJ)": 7.15}}], "vibrations_at_its_top": {"method": "r²SCAN+rVV10, harmonic, with imaginary wavenumbers written as negative", "moving_atoms": "C5H14O3SiTa", "zero_point_energy_less_the_reactants_eV": -0.04, "wavenumbers_per_cm": [3191, 3135, 3091, 3077, 3074, 3053, 3050, 3036, 3014, 3005, 2989, 2981, 2974, 1827, 1509, 1499, 1494, 1490, 1485, 1483, 1475, 1472, 1464, 1433, 1396, 1346, 1315, 1246, 1238, 1213, 1208, 1206, 1178, 1157, 1091, 1084, 1070, 1042, 1015, 1009, 916, 901, 823, 784, 759, 669, 655, 494, 435, 396, 323, 304, 294, 279, 247, 242, 223, 209, 187, 182, 176, 172, 164, 143, 132, 126, 103, 93, 86, 67, 34, -98]}, "positions_Å": {"the saddle": "Ta72 -2.90 3.69 15.87; Ta76 1.37 5.79 14.11; O82 -2.04 4.34 17.36; O97 0.02 5.00 16.15; H98 -1.14 4.76 16.94; Si101 1.18 4.15 16.83; C102 1.54 -0.09 17.27; C103 2.02 1.35 17.23; C104 0.89 2.32 16.88; H105 2.35 -0.80 17.41; H106 0.81 -0.22 18.08; H107 1.03 -0.36 16.34; H108 2.48 1.62 18.19; H109 2.84 1.46 16.50; H110 0.47 2.05 15.91; H111 0.07 2.19 17.60; C112 3.79 4.39 15.98; O113 2.40 4.67 15.78; H114 4.31 5.34 16.11; H115 4.16 3.85 15.12; H116 3.92 3.79 16.88; C117 1.40 5.99 18.73; O118 1.59 4.63 18.35; H119 1.81 6.69 17.99; H120 0.34 6.21 18.86; H121 1.92 6.15 19.68", "the surface after the step": "O55 2.93 4.57 12.97; O58 1.33 6.74 12.22; O65 0.89 3.83 13.94; Ta72 -3.09 3.70 15.92; O75 -0.78 5.42 13.05; Ta76 1.47 5.79 13.76; O80 2.84 6.85 14.54; O81 0.18 6.67 14.99; O82 -2.63 4.15 17.52"}, "notes_on_the_results": {"doubts": ["The path's start lies 1.27 eV above the surface before the step. No path up to it was converged, so a higher saddle may lie there.", "By the path's start, Ta62–O84 formed too. The energies include that."]}}, {"sort": "loss of its tail with a proton of the face's", "equation": "C₅H₁₃O₂Si* + H* → C₃H₈ + C₂H₆O₂Si*", "reacting_bonds": {"where_the_path's_search_began": "with the proton of an OH bonded to one Ta, for the first molecule that was tried", "bonds_to_form": ["H98–C104"], "bonds_to_break": ["Si101–C104", "O82–H98"], "pairs_that_the_search_drew_together": ["Si101–O82"]}, "outcome": "One saddle was found on the path.", "values": [{"quantity": "energy of the highest saddle, from the surface before it", "eV": {"r²SCAN+rVV10": 1.87, "HSE06-D3(BJ)": 1.94, "optB88-vdW": 1.83, "rev-vdW-DF2": 1.77, "ωB97M-V": 2.07}, "agreement": "The slab's 5 methods with dispersion agree on the sign, and span 0.30 eV, or 16% of r²SCAN+rVV10's value."}, {"quantity": "energy of the path's last minimum, from the surface before it. It lies near or above the products apart, and no barrier between the two is known", "eV": {"r²SCAN+rVV10": 1.32, "HSE06-D3(BJ)": 1.36, "optB88-vdW": 1.22, "rev-vdW-DF2": 1.25, "ωB97M-V": 1.31}, "agreement": "The slab's 5 methods with dispersion agree on the sign, and span 0.14 eV, or 11% of r²SCAN+rVV10's value."}, {"quantity": "reaction energy with the by-product in the gas, from the surface before it", "eV": {"r²SCAN+rVV10": 0.45, "HSE06-D3(BJ)": 0.62, "optB88-vdW": 0.57, "rev-vdW-DF2": 0.4, "ωB97M-V": 0.52}, "agreement": "The slab's 5 methods with dispersion agree on the sign, and span 0.22 eV, or 49% of r²SCAN+rVV10's value."}], "states": [{"state": "the saddle", "is": "a saddle", "energy_eV": 1.87, "lengths_Å": {"H98–C104": 1.29, "Si101–C104": 2.03, "O82–H98": 1.43, "Si101–O82": 3.37}, "angles_deg": {"Si101–C104–H98": 77, "O82–H98–C104": 152}, "imaginary_wavenumber_per_cm": 1037, "bonded_neighbours_Å": {"O82": "Ta72 1.80", "H98": "C104 1.29", "Si101": "O97 1.59, O118 1.61, O113 1.62, C104 2.03", "C104": "H111 1.10, H110 1.11, H98 1.29, C103 1.53, Si101 2.03"}, "bader_charges_e": {"O82": -1.1, "H98": 0.42, "Si101": 3.24, "C104": -0.74}, "gap_eV": {"r²SCAN+rVV10": 3.79, "HSE06-D3(BJ)": 4.9}, "dipole_e_Å": 0.23}, {"state": "the path's end", "is": "a minimum", "energy_eV": 1.32, "lengths_Å": {"H98–C104": 1.12, "Si101–C104": 2.66, "O82–H98": 3.12, "Si101–O82": 4.59}, "bonded_neighbours_Å": {"O82": "Ta72 1.74", "H98": "C104 1.12", "Si101": "O97 1.54, O118 1.58, O113 1.59", "C104": "H111 1.09, H110 1.10, H98 1.12, C103 1.52"}, "bader_charges_e": {"O82": -1.05, "H98": -0.11, "Si101": 3.21, "C104": -0.01}, "gap_eV": {"r²SCAN+rVV10": 3.8, "HSE06-D3(BJ)": 4.92}, "dipole_e_Å": 0.32}, {"state": "the surface after the step", "is": "a minimum", "lengths_Å": {"Si101–O82": 5.67}, "bonded_neighbours_Å": {"O82": "Ta72 1.73", "Si101": "O97 1.60, O118 1.62, O113 1.62, O99 1.69"}, "bader_charges_e": {"O82": -1.02, "Si101": 3.32}, "gap_eV": {"r²SCAN+rVV10": 3.52, "HSE06-D3(BJ)": 4.68}, "band_edges_from_the_vacuum_eV": {"r²SCAN+rVV10": {"highest_filled": -6.68, "lowest_empty": -3.16}, "HSE06-D3(BJ)": {"highest_filled": -7.53, "lowest_empty": -2.85}}, "dipole_e_Å": 0.17, "other_bonds_since_the_reactants": "O99–Si101 formed, and Ta83–O99 parted"}]}], "rates": {"about": "Rates are by transition-state theory, from each named method's energies on r²SCAN+rVV10's structures, with a value for each temperature. The spread is the range of the methods' logarithms. rev-vdW-DF2 and optB88-vdW are close kin, so their agreement shows little. Gases are ideal, with their translation, rigid rotation, symmetry number and spin. Calculated vibrations are r²SCAN+rVV10's harmonic ones, of the whole molecule and of the surface's light atoms that it engages. A small imaginary one counts as real, and any under 50 cm⁻¹ is raised to that. Estimated vibrations come from a rule of ours, which turns a gas's rigid motions into soft vibrations and is fitted to calculated ones, so their prefactors are only typical ones. On 919 calculated states, most of them outside that fit, it misses the free energy's thermal part by 12% on average (about 13-fold in a rate at 280 °C), and by far more with bulky ligands, so it's shifted to match a like calculated state where there is one. Every site is taken to cover 0.2 nm², to match the calculated one, to ignore its neighbours and to trap each molecule that strikes it while it's empty. Desorption follows from that by detailed balance. “At once” marks a constant over kT/h, about 10¹³ s⁻¹, where this theory fails and no spread is given. A reaction's rate is how fast an unreacted site is converted for good, if that were its only reaction. A layer's group that leaves as a molecule counts as lost only once it's in the gas. Tunnelling, other conformers and a weakly bound molecule's free gliding are left out, so the spread isn't the whole error. These are single steps on an ideal face, and not rates of growth.", "celsius": [150, 250, 350, 450], "reactions": [{"equation": "C₅H₁₃O₃Si* + H* → C₅H₁₄O₃Si", "vibrations": "calculated", "over_its_transition_state": {"log10_prefactor_per_second_at_250_C": 12.2, "arrhenius_activation_energy_eV_at_250_C": {"r²SCAN+rVV10": 1.36, "rev-vdW-DF2": 1.35, "optB88-vdW": 1.37, "HSE06-D3(BJ)": 1.53, "ωB97M-V": 1.39}, "log10_rate_constant_per_second": {"r²SCAN+rVV10": [-4.0, -0.9, 1.2, 2.7], "rev-vdW-DF2": [-3.9, -0.8, 1.3, 2.8], "optB88-vdW": [-4.1, -1.0, 1.1, 2.7], "HSE06-D3(BJ)": [-6.0, -2.5, -0.2, 1.5], "ωB97M-V": [-4.4, -1.2, 1.0, 2.5], "spread": [2.1, 1.7, 1.5, 1.3]}}, "log10_reverse_rate_constant_per_second": {"r²SCAN+rVV10": [2.5, 4.4, 5.6, 6.5], "rev-vdW-DF2": [2.6, 4.4, 5.7, 6.6], "optB88-vdW": [2.6, 4.4, 5.6, 6.5], "HSE06-D3(BJ)": [0.9, 3.0, 4.5, 5.5], "ωB97M-V": [1.8, 3.8, 5.1, 6.1], "spread": [1.7, 1.4, 1.2, 1.1]}, "desorption_of_its_by_product": {"log10_prefactor_per_second_at_250_C": 21.2, "arrhenius_activation_energy_eV_at_250_C": {"r²SCAN+rVV10": 1.74, "rev-vdW-DF2": 1.47, "optB88-vdW": 1.92, "HSE06-D3(BJ)": 1.88, "ωB97M-V": 1.91}, "log10_rate_constant_per_second": {"r²SCAN+rVV10": [0.4, 4.4, 7.1, 9.0], "rev-vdW-DF2": [3.7, 7.0, 9.3, 10.9], "optB88-vdW": [-1.7, 2.7, 5.7, 7.8], "HSE06-D3(BJ)": [-1.3, 3.0, 5.9, 8.0], "ωB97M-V": [-1.6, 2.8, 5.7, 7.8], "spread": [5.4, 4.3, 3.6, 3.1]}}, "log10_rate_per_site_per_second_if_it_were_the_only_reaction": {"r²SCAN+rVV10": [-6.1, -1.2, 1.2, 2.7], "rev-vdW-DF2": [-3.9, -0.8, 1.3, 2.8], "optB88-vdW": [-8.3, -2.7, 0.9, 2.6], "HSE06-D3(BJ)": [-8.2, -2.8, -0.2, 1.5], "ωB97M-V": [-7.8, -2.3, 0.9, 2.5], "spread": [4.4, 2.0, 1.5, 1.3]}}, {"equation": "C₅H₁₃O₂Si* + H* → C₃H₈ + C₂H₆O₂Si*", "vibrations": "calculated and estimated", "over_its_transition_state": {"log10_prefactor_per_second_at_250_C": 13.2, "log10_rate_constant_per_second": {"r²SCAN+rVV10": [-7.8, -3.7, -1.0, 1.0], "rev-vdW-DF2": [-6.6, -2.8, -0.3, 1.6], "optB88-vdW": [-7.4, -3.4, -0.8, 1.2], "HSE06-D3(BJ)": [-8.6, -4.4, -1.6, 0.5], "ωB97M-V": [-10.1, -5.7, -2.6, -0.4], "spread": [3.5, 2.9, 2.3, 2.0]}}, "log10_rate_per_site_per_second_if_it_were_the_only_reaction": {"r²SCAN+rVV10": [-7.8, -3.7, -1.0, 1.0], "rev-vdW-DF2": [-6.6, -2.8, -0.3, 1.6], "optB88-vdW": [-7.4, -3.4, -0.8, 1.2], "HSE06-D3(BJ)": [-8.6, -4.4, -1.6, 0.5], "ωB97M-V": [-10.1, -5.7, -2.6, -0.4], "spread": [3.5, 2.9, 2.3, 2.0]}}]}, "notes_on_the_results": {"doubts": ["The layer is crowded, in that its weakest molecule gains 0.3 eV less than a lone one in r²SCAN+rVV10. Any one molecule's loss can relieve that, so a fast loss may only thin the layer."]}, "run_times": ["r²SCAN+rVV10 relaxation, with the learned potential PET-MAD choosing the steps, 3 runs (119 to 142 atoms): 86 to 415 s each on 16 vCPUs (AMD EPYC, Intel Xeon).", "r²SCAN+rVV10 single point, with a search for lower electronic states, 11 runs (119 to 142 atoms): 114 to 1,557 s each on 16 vCPUs (AMD EPYC, Intel Xeon).", "search for the step's paths with the learned potential PET-MAD and D3(BJ), 2 runs (142 atoms): 1,666 to 2,631 s each on 32 vCPUs (AMD EPYC, Intel Xeon).", "r²SCAN+rVV10 search for saddles and their ends in the DFT code, with the learned potential PET-MAD choosing the steps, 2 runs (142 atoms): 1,815 to 2,128 s each on 16 vCPUs (AMD EPYC, Intel Xeon).", "r²SCAN+rVV10 relaxation of a molecule in the DFT code, with the learned potential PET-MAD choosing the steps, 2 runs (11 to 23 atoms): 25 to 103 s each on 8 vCPUs (AMD EPYC, Intel Xeon).", "r²SCAN+rVV10 single point of a molecule in the DFT code, with a search for lower electronic states, 2 runs (11 to 23 atoms): 30 to 125 s each on 8 vCPUs (Intel Xeon).", "rev-vdW-DF2 single point of a molecule in the DFT code, with a search for lower electronic states, 2 runs (11 to 23 atoms): 28 to 79 s each on 8 vCPUs (AMD EPYC, Intel Xeon).", "optB88-vdW single point of a molecule in the DFT code, with a search for lower electronic states, 2 runs (11 to 23 atoms): 28 to 128 s each on 8 vCPUs (AMD EPYC, Intel Xeon).", "HSE06-D3(BJ) single point of a molecule in the DFT code, with a search for lower electronic states (23 atoms): 33 s on 16 vCPUs (AMD EPYC).", "ωB97M-V single point of a molecule in the DFT code, with a search for lower electronic states (23 atoms): 84 s on 16 vCPUs (AMD EPYC).", "rev-vdW-DF2 single point, with a search for lower electronic states (142 atoms): 140 s on 16 vCPUs (Intel Xeon).", "optB88-vdW single point, with a search for lower electronic states (142 atoms): 79 s on 16 vCPUs (Intel Xeon).", "HSE06-D3(BJ) single point, with a search for lower electronic states (142 atoms): 25 s on one H100.", "ωB97M-V single point, with a search for lower electronic states (142 atoms): 60 s on one H100.", "rev-vdW-DF2 single points on 3 structures in the DFT code, with a search for lower electronic states, 2 runs (142 atoms): 393 to 491 s each on 16 vCPUs (AMD EPYC, Intel Xeon).", "optB88-vdW single points on 3 structures in the DFT code, with a search for lower electronic states, 2 runs (142 atoms): 588 to 766 s each on 16 vCPUs (AMD EPYC, Intel Xeon).", "HSE06-D3(BJ) single points on 3 structures in the DFT code, with a search for lower electronic states (142 atoms): 84 s on one H100.", "ωB97M-V single points on 3 structures in the DFT code, with a search for lower electronic states (142 atoms): 190 s on one H100.", "HSE06-D3(BJ) single point of a molecule in the DFT code, with a search for lower electronic states (11 atoms): 32 s on 8 vCPUs (AMD EPYC).", "ωB97M-V single point of a molecule in the DFT code, with a search for lower electronic states (11 atoms): 63 s on 8 vCPUs (AMD EPYC).", "HSE06-D3(BJ) single points on 3 structures in the DFT code, with a search for lower electronic states (142 atoms): 2,921 s on 16 vCPUs (Intel Xeon).", "ωB97M-V single points on 3 structures in the DFT code, with a search for lower electronic states (142 atoms): 11,313 s on 16 vCPUs (AMD EPYC).", "r²SCAN+rVV10 force constants by finite differences in the DFT code, 11 runs (119 to 142 atoms): 98 to 3,810 s each on 16 vCPUs (AMD EPYC, Intel Xeon).", "r²SCAN+rVV10 force constants by finite differences in the DFT code (23 atoms): 3,751 s on 8 vCPUs (Intel Xeon)."]}